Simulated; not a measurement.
{"formula": "C14H12O10Pb2S2", "space_group": "P2_1/c", "property": "Bader charges", "method": {"name": "r²SCAN+rVV10, with Bader's analysis of the density", "program": "our DFT code", "known_error": "In our tests on over 100 crystals, our DFT code's and VASP's mean charges of an element differed by 0.01 e in the median, and by about 0.3 e at most, in perchlorates, where our DFT code's match a calculation with all the electrons."}, "notes": ["Sites are numbered by element in the order of the structure's list, and are given only where an element's atoms differ by 0.05 e or more.", "A Bader charge is not an oxidation state: in a salt it's usually smaller, and in an alloy it also counts how the atoms share the space.", "Our own script averages the atoms' charges, and gives any maximum of the density on a bond between two like atoms of a non-metal or metalloid to those atoms.", "The values leave out spin–orbit coupling.", "The remaining notes are on the crystal's structure and ground state.", "The gap in r²SCAN+rVV10 is typically 20 to 30% too narrow, by our tests."], "values": {"mean_charges_e": {"Pb": 1.57, "H": 0.08, "C": 0.19, "O": -1.35, "S": 3.39}, "charges_of_unlike_sites_e": {"H1": 0.11, "H2": 0.04, "H3": 0.1, "H4": 0.04, "H5": 0.1, "H6": 0.07, "C1": 1.67, "C2": -0.05, "C3": -0.2, "C4": -0.01, "C5": -0.04, "C6": 0.0, "C7": -0.03, "O1": -1.27, "O2": -1.28, "O3": -1.41, "O4": -1.4, "O5": -1.4}, "mean_basin_volumes_Å3": {"Pb": 21.2, "H": 6.2, "C": 10.2, "O": 15.6, "S": 5.0}}, "structure": {"cell": {"a": 10.34, "b": 12.597, "c": 6.642, "beta": 95.81}, "sites": [["Pb", "4e", 0.0323, 0.1386, 0.3489], ["H", "4e", 0.2468, 0.6436, 0.5803], ["H", "4e", 0.3234, 0.7298, 0.7665], ["H", "4e", 0.2964, 0.1926, 0.2122], ["H", "4e", 0.3436, 0.5884, 0.7889], ["H", "4e", 0.3355, 0.5393, 0.1499], ["H", "4e", 0.502, 0.6659, 0.0597], ["C", "4e", 0.1576, 0.6464, 0.8516], ["C", "4e", 0.2768, 0.6527, 0.7419], ["C", "4e", 0.3463, 0.0784, 0.9964], ["C", "4e", 0.3682, 0.1359, 0.1724], ["C", "4e", 0.4232, 0.5514, 0.251], ["C", "4e", 0.4411, 0.0066, 0.9345], ["C", "4e", 0.484, 0.1216, 0.2997], ["O", "4e", 0.0982, 0.7311, 0.8904], ["O", "4e", 0.1187, 0.5576, 0.9107], ["O", "4e", 0.1164, 0.1639, 0.966], ["O", "4e", 0.1374, 0.5191, 0.356], ["O", "4e", 0.2125, 0.1279, 0.6548], ["S", "4e", 0.1912, 0.0882, 0.8561]], "relaxed_in": "r²SCAN+rVV10", "starting_structure": "a measured one from the Crystallography Open Database"}, "ground_state": {"method": "r²SCAN+rVV10", "program": "our DFT code", "energy_above_hull_meV_per_atom": 176, "magnetic_order": "none"}, "run_times": {"this_property": ["Our DFT code, r²SCAN+rVV10 single point with Bader charges (80 atoms, 48 k-points): 69 s on 16 vCPUs (AMD EPYC)."]}}